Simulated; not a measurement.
{"title": "Selective deposition: binding and first reactions of Ru(EtCp)(NC₄H₄) [(ethylcyclopentadienyl)(pyrrolyl)ruthenium] on amorphous Ta₂O₅ with 4.7 OH per nm²", "notation": "A star marks what is bound to the surface. EtCp is ethylcyclopentadienyl and NC₄H₄ is pyrrolyl.", "series": [{"series": "Selective deposition: Ru(EtCp)(NC₄H₄) [(ethylcyclopentadienyl)(pyrrolyl)ruthenium] on each surface", "what_changes": "the surface"}, {"series": "Selective deposition: each precursor on amorphous Ta₂O₅ with 4.7 OH per nm²", "what_changes": "the precursor"}], "method": {"slab": "The slab was cut from a glass that the learned potential PET-MAD-S 1.6 quenched from the melt, and that r²SCAN+rVV10 relaxed to zero stress. Its lower part is held, and carries three split water molecules. That potential placed the water, and annealed the slab, and r²SCAN+rVV10 then chose among several forms. For this record DFT relaxed all but the 49 held atoms of the slab's 102 (Ta₂₄H₁₂O₆₆), in a periodic cell of 11.13 by 11.42 Å at 92° (1.27 nm²) that is 35 Å high.", "dft": "Plane-wave PAW DFT, with a cutoff of 540 eV (around which the plane waves fade out), the Γ point alone, Gaussian smearing of 0.01 eV and a dipole correction. Each gas is one molecule in a box, at the same cutoff. Structures were converged on r²SCAN+rVV10's own forces, to 0.03 eV/Å unless a doubt says otherwise, by our optimiser, in which a learned potential only chooses the next point. Each energy is then a single point with a search for lower electronic states, magnetic ones included. The values in HSE06-D3(BJ), optB88-vdW, rev-vdW-DF2 and ωB97M-V are such single points on r²SCAN+rVV10's structures, and not those methods' own minima or saddles.", "search_for_poses": "Poses of the whole molecule were proposed by the learned potential PET-MAD-S 1.6.0 and another learned potential, from 240 starts and by brief heating. DFT relaxed 7 of the lowest. The bound state is the lowest that stayed whole, of those and of the reactions' own starts, and a lower one may exist.", "search_for_reactions": "The sorts of reaction were chosen by rule, from the molecule's groups and the face's sites. Each was searched with the potential PET-MAD (PET-MAD-S 1.6, learned from r²SCAN without spin), with D3(BJ) added, from many docked starts at a few sites of each kind and from the lowest poses, by climbing from half-made bonds and by driving them. A second search with a learned potential proposed further paths. DFT followed the likeliest paths of the likeliest sorts, going by their tops and by how firmly their products are held. A product is its own path's, and a lower one may lie at another site. A saddle has a negative curvature in DFT, and was followed down on both sides. No barrier was searched for between the gas, the bound state and a path's own start. A lower path, or another reaction altogether, may exist.", "warnings": "The optimiser's points go through the program's interface for dynamics, which can warn of a trajectory's energy whenever the search jumps to an unrelated structure. A real change of electronic state at a given structure shows against its single point, and is then listed as a doubt.", "states": "All of these are r²SCAN+rVV10's, unless a key names another method. An atom's number is its place in the cell, and a bonded neighbour is any atom within about 1.3 times the sum of the covalent radii, which at a saddle can be a mere contact. Energies count from the surface before the step, with any arriving gas far away. An imaginary wavenumber is from DFT's curvature along a direction that the optimiser's model gave, so its size is a lower limit. A slab's gap and edges are those of the whole thin slab at its k-points, surface states and underside included, so they aren't the material's own. Where a molecule has no bound empty level, its LUMO is a state of its box. The dipole is the whole cell's, and is positive where its positive end is on top. Lists of vibrations hold the other atoms still, and so can give a smaller imaginary one. Positions are those of the molecule and the atoms that hold it, with the vacuum along +z."}, "known_errors": ["This method's transition states missed our check against measurements: r²SCAN+rVV10 put 18 of 19, mostly of small molecules on silicon and metals, lower against the gas than experiments do, and was off by 0.38 eV on average (76% of their mean size, or 3.7 decades in a rate at 250 °C), and rev-vdW-DF2 by 0.30 eV (59%). A second check judged r²SCAN+rVV10's mean errors by pass marks that we fixed beforehand. Its measurements are mostly of small molecules, and its desorptions mostly of weakly bound ones, near 200 K. The 55 free-energy barriers to desorption from metals were 22% off, mostly too high, which passes, but is no better than guessing one value for all (rev-vdW-DF2 was 30% off, mostly too low, and misses). Without Au and Ag r²SCAN+rVV10's error is 32%, which would miss. The 31 on bare oxides and graphite were 18% off, which passes (rev-vdW-DF2 was 29% off, and misses). The 20 prefactors of desorption were 1.5 decades off, mostly too high, which only just passes, but is no better than guessing one value for all. The 16 free-energy barriers to a first reaction on metals were 26% off, mostly too low, which misses (rev-vdW-DF2 was 26% off, mostly too low, and misses). The 14 free-energy barriers to a layer's decomposition on metals were 51% off, mostly too high, which misses, and is no better than guessing one value for all (rev-vdW-DF2 was 50% off, and misses). The worst was four times too high, in a perfect layer that left its fragments no free site, and 3 more layers gave no value. The 10 chances that a precursor reacts at a collision were 4.2 decades off, too high in 8, which misses, and is no better than guessing one value for all (rev-vdW-DF2 was 4.0 decades off, too high in 8, and misses). About half of those references are our estimates from the dose that saturates a face, whereas the calculation is for its best site. The 12 chances that H₂ or CH₄ reacts at a collision with a metal were 1.6 decades off, too high in 12, which passes (rev-vdW-DF2 was 1.0 decades off, too high in 10, and passes). The 43 full layers' densities were 27% off, which misses. On metals the outcome was right for 42 of 43 molecules that react on heating, and 18 of 27 that leave whole, which misses. Another 5 of its slowest cases hadn't ended. No rate was checked for a precursor of Mo, Ru or Hf, on a native oxide, or for any precursor on a layer.", "In r²SCAN+rVV10, 39 bound states moved by 0.02 eV on average (1% of the binding), and by 0.2 eV at most. The tops of 34 fastest reactions moved by 0.11 eV (11% of the barrier): four were lower by 0.1 to 0.5 eV, and three were higher, the worst by 0.8 and 1.2 eV. Once a slower reaction's top fell by 0.5 eV, which made it the fastest. Both searches share their potentials and their rules for sites, so they can miss the same path.", "Outside the rates, energies are electronic ones, extrapolated to no smearing, with no zero-point, thermal or entropy terms and no spin–orbit coupling. They hold for this slab and coverage, and the slab's size wasn't varied for this case.", "The face is one ideal slab, without steps, defects or impurities other than any that its description names, and it carries one such molecule in each cell.", "These are calculated steps on ideal slabs, and no forecast of whether or where a film grows, even where the methods agree. A rule that we built on such steps called 22 of 50 published cases of selective deposition rightly (44%), where always saying “no selectivity” gets 25.", "The Ta₂O₅ slab isn't in its lowest form. The values here count from the slab as it was prepared, unless they say otherwise."], "doubts": ["This is one patch of 1.3 nm² of one glass, whose sites differ from each other and from other patches'."], "binding": {"value": {"quantity": "adsorption energy, which is negative where it binds. With its sign turned it's the barrier to desorption, if none lies in the way of adsorption", "eV": {"r²SCAN+rVV10": -1.96, "HSE06-D3(BJ)": -2.18, "optB88-vdW": -2.13, "rev-vdW-DF2": -1.77, "ωB97M-V": -2.09}, "agreement": "The slab's 5 methods with dispersion agree on the sign, and span 0.41 eV, or 21% of r²SCAN+rVV10's value."}, "relaxed_poses_above_the_lowest_in_r²SCAN+rVV10_eV": "0.00, 0.03, 0.05, 0.11, 0.21 (it reacted), 0.33, 0.78. These are the relaxations' own energies, before any search for a lower magnetic state.", "held_by": "1 bond between its N and the face's Ta", "shortest_distances_Å": {"its N to the face's Ta": 2.36}, "states": {"the surface alone": {"bonded_neighbours_Å": {"Ta60": "O50 1.83, O53 1.94, O78 1.96, O70 1.96, O69 1.98"}, "bader_charges_e": {"Ta60": 2.98}, "gap_eV": {"r²SCAN+rVV10": 3.77, "HSE06-D3(BJ)": 4.87}, "band_edges_from_the_vacuum_eV": {"r²SCAN+rVV10": {"highest_filled": -6.63, "lowest_empty": -2.87}, "HSE06-D3(BJ)": {"highest_filled": -7.41, "lowest_empty": -2.54}}, "dipole_e_Å": 0.37}, "the free molecule": {"bonded_neighbours_Å": {"Ru103": "9 C at 2.16 to 2.20, N120 2.19", "N120": "C124 1.38, C121 1.38, Ru103 2.19", "C124": "H128 1.08, N120 1.38, C123 1.42, Ru103 2.16"}, "bader_charges_e": {"Ru103": 0.7, "N120": -1.08, "C124": 0.32}, "homo_lumo_gap_eV": {"r²SCAN+rVV10": 4.0, "HSE06-D3(BJ)": 5.22}}, "the bound molecule": {"bonded_neighbours_Å": {"Ta60": "O50 1.89, O53 1.95, O78 1.95, O70 1.98, O69 2.00, N120 2.36", "Ru103": "9 C at 2.16 to 2.20, N120 2.17", "N120": "C124 1.39, C121 1.39, Ru103 2.17, Ta60 2.36", "C124": "H128 1.08, N120 1.39, C123 1.42, Ru103 2.16"}, "bader_charges_e": {"Ta60": 3.04, "Ru103": 0.71, "N120": -1.21, "C124": 0.32, "sum over the atoms from the gas": 0.11}, "gap_eV": {"r²SCAN+rVV10": 2.55, "HSE06-D3(BJ)": 3.66}, "dipole_e_Å": 0.58}}, "vibrations": {"method": "r²SCAN+rVV10, harmonic, with imaginary wavenumbers written as negative", "moving_atoms": "C11H13NRu", "zero_point_energy_less_the_reactants_eV": 0.05, "wavenumbers_per_cm": [3264, 3248, 3236, 3230, 3225, 3224, 3210, 3199, 3095, 3090, 3070, 3010, 3006, 1501, 1488, 1480, 1464, 1426, 1424, 1420, 1399, 1382, 1379, 1378, 1328, 1282, 1281, 1245, 1231, 1209, 1129, 1082, 1079, 1070, 1056, 1052, 1041, 1034, 1026, 980, 917, 906, 903, 898, 879, 867, 858, 855, 843, 834, 830, 819, 779, 688, 642, 609, 600, 594, 486, 454, 428, 411, 383, 342, 330, 261, 221, 215, 195, 171, 125, 111, 95, 66, 60, 53, 34, 26]}, "positions_Å": "O50 4.15 -0.27 12.65; O53 1.61 0.85 13.68; Ta60 3.42 0.41 14.26; O69 4.96 0.79 15.48; O70 3.41 -1.39 15.08; O78 3.56 2.28 13.71; Ru103 1.83 0.54 18.16; C104 0.68 -0.77 19.45; C105 1.38 -1.57 18.49; C106 0.78 -2.53 17.52; C107 0.64 -3.93 18.13; C108 2.78 -1.34 18.69; C109 2.95 -0.42 19.76; C110 1.65 -0.05 20.23; H111 -0.39 -0.70 19.55; H112 1.41 -2.59 16.63; H113 -0.20 -2.17 17.19; H114 0.26 -4.63 17.38; H115 -0.03 -3.91 18.99; H116 1.61 -4.29 18.46; H117 3.56 -1.81 18.10; H118 3.89 -0.03 20.13; H119 1.43 0.65 21.02; N120 2.32 1.26 16.17; C121 0.94 1.32 16.35; C122 0.63 2.22 17.40; C123 1.88 2.72 17.89; C124 2.90 2.11 17.12; H125 0.28 0.79 15.69; H126 -0.35 2.48 17.75; H127 2.03 3.44 18.68; H128 3.96 2.27 17.13"}, "reactions": [{"sort": "exchange of its NC₄H₄ with the face's O–H", "equation": "O–H* + Ru(EtCp)(NC₄H₄) → O–Ru(EtCp)* + pyrrole", "reacting_bonds": {"where_the_path's_search_began": "at an OH bonded to one Ta, with the proton of a neighbour, an OH bonded to two Ta", "bonds_to_form": ["H102–N120", "Ru103–O100"], "bonds_to_break": ["O84–H102"], "bonds_free_to_break_or_stay": ["Ru103–N120", "Ru103–C121", "Ru103–C122", "Ru103–C123", "Ru103–C124"]}, "outcome": "Two saddles were found on the path. Another proposed path has a saddle 0.26 eV lower in r²SCAN+rVV10, but was passed over, as its product was poorer or its other stages higher or not found. The product has a lower form, which a learned potential found and DFT relaxed, and the way to it wasn't calculated.", "doubts": ["Some of these results are doubtful; see the notes after them."], "values": [{"quantity": "barrier, from the bound molecule to the highest saddle", "eV": {"r²SCAN+rVV10": 1.23, "HSE06-D3(BJ)": 1.44, "optB88-vdW": 1.18, "rev-vdW-DF2": 1.14, "ωB97M-V": 1.46}, "agreement": "The slab's 5 methods with dispersion span 0.32 eV, or 26% of r²SCAN+rVV10's value."}, {"quantity": "energy of the highest saddle, from the reactants apart", "eV": {"r²SCAN+rVV10": -0.72, "HSE06-D3(BJ)": -0.74, "optB88-vdW": -0.95, "rev-vdW-DF2": -0.63, "ωB97M-V": -0.63}, "agreement": "The slab's 5 methods with dispersion agree on the sign, and span 0.32 eV, or 44% of r²SCAN+rVV10's value."}, {"quantity": "reaction energy with all the products on the surface, from the reactants apart", "eV": {"r²SCAN+rVV10": -1.08, "HSE06-D3(BJ)": -1.1, "optB88-vdW": -1.32, "rev-vdW-DF2": -0.95, "ωB97M-V": -0.96}, "agreement": "The slab's 5 methods with dispersion agree on the sign, and span 0.37 eV, or 34% of r²SCAN+rVV10's value."}, {"quantity": "reaction energy with the by-product in the gas, from the reactants apart", "eV": {"r²SCAN+rVV10": -0.05, "HSE06-D3(BJ)": -0.07, "optB88-vdW": -0.22, "rev-vdW-DF2": 0.06, "ωB97M-V": 0.03}, "agreement": "The slab's 5 methods with dispersion disagree on the sign, and span 0.28 eV, about a value near zero."}, {"quantity": "the same, with the product in its settled form", "eV": {"r²SCAN+rVV10": -0.3, "HSE06-D3(BJ)": -0.45, "optB88-vdW": -0.51, "rev-vdW-DF2": -0.19, "ωB97M-V": -0.26}, "agreement": "The slab's 5 methods with dispersion agree on the sign, and span 0.32 eV, or 107% of r²SCAN+rVV10's value."}, {"quantity": "desorption energy of the by-product, which includes the surface's relaxation afterwards, with no barrier searched for", "eV": {"r²SCAN+rVV10": 1.03, "HSE06-D3(BJ)": 1.02, "optB88-vdW": 1.1, "rev-vdW-DF2": 1.01, "ωB97M-V": 0.99}, "agreement": "The slab's 5 methods with dispersion agree on the sign, and span 0.11 eV, or 11% of r²SCAN+rVV10's value."}], "notes": ["Where two minima follow each other on the path, the saddle between them wasn't located. They can differ in conformation or in bonding."], "states": [{"state": "the path's start", "is": "a minimum", "energy_eV": -1.15, "lengths_Å": {"H102–N120": 1.62, "Ru103–O100": 3.97, "O84–H102": 1.02, "Ru103–N120": 2.19, "Ru103–C121": 2.17, "Ru103–C122": 2.2, "Ru103–C123": 2.2, "Ru103–C124": 2.17}, "bonded_neighbours_Å": {"O84": "H102 1.02, Ta83 2.05, Ta77 2.11", "O100": "H101 0.98, Ta83 1.92", "H102": "O84 1.02", "Ru103": "9 C at 2.15 to 2.22, N120 2.19", "N120": "C124 1.38, C121 1.39, Ru103 2.19", "C121": "H125 1.08, N120 1.39, C122 1.42, Ru103 2.17", "C122": "H126 1.08, C121 1.42, C123 1.42, Ru103 2.20", "C123": "H127 1.08, C124 1.42, C122 1.42, Ru103 2.20", "C124": "H128 1.08, N120 1.38, C123 1.42, Ru103 2.17"}, "bader_charges_e": {"O84": -1.31, "O100": -1.21, "H102": 0.64, "Ru103": 0.68, "N120": -1.17, "C121": 0.29, "C122": -0.1, "C123": -0.09, "C124": 0.34, "sum over the atoms from the gas": 0.09}, "gap_eV": {"r²SCAN+rVV10": 2.82, "HSE06-D3(BJ)": 3.92}, "dipole_e_Å": 0.91}, {"state": "saddle 1", "is": "a saddle", "energy_eV": -1.06, "lengths_Å": {"H102–N120": 1.23, "Ru103–O100": 3.84, "O84–H102": 1.25, "Ru103–N120": 2.17, "Ru103–C121": 2.17, "Ru103–C122": 2.22, "Ru103–C123": 2.21, "Ru103–C124": 2.17}, "angles_deg": {"O84–H102–N120": 178, "Ru103–N120–H102": 125, "N120–Ru103–O100": 61, "C121–Ru103–O100": 97, "C122–Ru103–O100": 121, "C123–Ru103–O100": 98, "C124–Ru103–O100": 62}, "imaginary_wavenumber_per_cm": 434, "bonded_neighbours_Å": {"O84": "H102 1.25, Ta83 2.01, Ta77 2.04", "O100": "H101 0.98, Ta83 1.93", "H102": "N120 1.23, O84 1.25", "Ru103": "9 C at 2.16 to 2.22, N120 2.17", "N120": "H102 1.23, C124 1.39, C121 1.39, Ru103 2.17", "C121": "H125 1.08, N120 1.39, C122 1.42, Ru103 2.17", "C122": "H126 1.08, C121 1.42, C123 1.42, Ru103 2.22", "C123": "H127 1.08, C124 1.41, C122 1.42, Ru103 2.21", "C124": "H128 1.08, N120 1.39, C123 1.41, Ru103 2.17"}, "bader_charges_e": {"O84": -1.29, "O100": -1.22, "H102": 0.6, "Ru103": 0.69, "N120": -1.23, "C121": 0.29, "C122": -0.08, "C123": -0.07, "C124": 0.35}, "gap_eV": {"r²SCAN+rVV10": 3.36, "HSE06-D3(BJ)": 4.47}, "dipole_e_Å": 1.18}, {"state": "intermediate 1", "is": "a minimum", "energy_eV": -1.08, "lengths_Å": {"H102–N120": 1.09, "Ru103–O100": 3.83, "O84–H102": 1.49, "Ru103–N120": 2.16, "Ru103–C121": 2.17, "Ru103–C122": 2.22, "Ru103–C123": 2.22, "Ru103–C124": 2.18}}, {"state": "intermediate 2", "is": "a minimum", "energy_eV": -1.61, "lengths_Å": {"H102–N120": 1.03, "Ru103–O100": 3.7, "O84–H102": 1.82, "Ru103–N120": 2.16, "Ru103–C121": 2.17, "Ru103–C122": 2.21, "Ru103–C123": 2.21, "Ru103–C124": 2.17}, "bonded_neighbours_Å": {"O84": "Ta77 1.93, Ta83 1.97", "O100": "H101 0.97, Ta83 1.94", "H102": "N120 1.03", "Ru103": "9 C at 2.15 to 2.21, N120 2.16", "N120": "H102 1.03, C124 1.39, C121 1.39, Ru103 2.16", "C121": "H125 1.08, N120 1.39, C122 1.41, Ru103 2.17", "C122": "H126 1.08, C121 1.41, C123 1.43, Ru103 2.21", "C123": "H127 1.08, C124 1.41, C122 1.43, Ru103 2.21", "C124": "H128 1.08, N120 1.39, C123 1.41, Ru103 2.17"}, "bader_charges_e": {"O84": -1.24, "O100": -1.23, "H102": 0.54, "Ru103": 0.71, "N120": -1.25, "C121": 0.34, "C122": -0.07, "C123": -0.07, "C124": 0.34}, "gap_eV": {"r²SCAN+rVV10": 3.42, "HSE06-D3(BJ)": 4.56}, "dipole_e_Å": 1.24}, {"state": "saddle 2", "is": "a saddle", "energy_eV": -0.72, "lengths_Å": {"H102–N120": 1.04, "Ru103–O100": 2.69, "O84–H102": 1.68, "Ru103–N120": 2.55, "Ru103–C121": 2.28, "Ru103–C122": 2.17, "Ru103–C123": 2.25, "Ru103–C124": 2.46}, "angles_deg": {"O84–H102–N120": 173, "Ru103–N120–H102": 121, "N120–Ru103–O100": 64, "C121–Ru103–O100": 91, "C122–Ru103–O100": 120, "C123–Ru103–O100": 101, "C124–Ru103–O100": 68}, "imaginary_wavenumber_per_cm": 72, "bonded_neighbours_Å": {"O84": "Ta77 1.95, Ta83 1.97", "O100": "H101 0.98, Ta83 1.95", "H102": "N120 1.04", "Ru103": "9 C at 2.09 to 2.46", "N120": "H102 1.04, C124 1.36, C121 1.38", "C121": "H125 1.08, N120 1.38, C122 1.41, Ru103 2.28", "C122": "H126 1.08, C121 1.41, C123 1.43, Ru103 2.17", "C123": "H127 1.08, C124 1.41, C122 1.43, Ru103 2.25", "C124": "H128 1.08, N120 1.36, C123 1.41, Ru103 2.46"}, "bader_charges_e": {"O84": -1.25, "O100": -1.24, "H102": 0.55, "Ru103": 0.74, "N120": -1.29, "C121": 0.33, "C122": -0.09, "C123": -0.09, "C124": 0.44}, "gap_eV": {"r²SCAN+rVV10": 2.61, "HSE06-D3(BJ)": 3.78}, "dipole_e_Å": 1.35}, {"state": "the path's end", "is": "a minimum", "energy_eV": -1.08, "lengths_Å": {"H102–N120": 1.01, "Ru103–O100": 2.15, "O84–H102": 2.2, "Ru103–N120": 2.98, "Ru103–C121": 2.41, "Ru103–C122": 2.16, "Ru103–C123": 2.45, "Ru103–C124": 2.94}, "bonded_neighbours_Å": {"O84": "Ta77 1.92, Ta83 1.95", "O100": "H101 0.99, Ta83 2.01, Ru103 2.15", "H102": "N120 1.01", "Ru103": "8 C at 2.09 to 2.45, O100 2.15", "N120": "H102 1.01, C124 1.35, C121 1.39", "C121": "H125 1.08, N120 1.39, C122 1.41, Ru103 2.41", "C122": "H126 1.08, C121 1.41, C123 1.44, Ru103 2.16", "C123": "H127 1.08, C124 1.39, C122 1.44, Ru103 2.45", "C124": "H128 1.08, N120 1.35, C123 1.39"}, "bader_charges_e": {"O84": -1.22, "O100": -1.25, "H102": 0.49, "Ru103": 0.81, "N120": -1.28, "C121": 0.3, "C122": -0.1, "C123": -0.1, "C124": 0.5}, "gap_eV": {"r²SCAN+rVV10": 2.3, "HSE06-D3(BJ)": 3.27}, "dipole_e_Å": 0.93}, {"state": "the surface after the step", "is": "a minimum", "lengths_Å": {"Ru103–O100": 2.17}, "bonded_neighbours_Å": {"O84": "Ta77 1.94, Ta83 2.00, Ru103 2.33", "O100": "H101 0.97, Ta83 1.99, Ru103 2.17", "Ru103": "C109 2.09, C110 2.10, C108 2.10, C104 2.12, C105 2.13, O100 2.17, O70 2.28, O84 2.33"}, "bader_charges_e": {"O84": -1.23, "O100": -1.22, "Ru103": 0.88}, "gap_eV": {"r²SCAN+rVV10": 2.0, "HSE06-D3(BJ)": 3.04}, "band_edges_from_the_vacuum_eV": {"r²SCAN+rVV10": {"highest_filled": -4.56, "lowest_empty": -2.56}, "HSE06-D3(BJ)": {"highest_filled": -5.3, "lowest_empty": -2.26}}, "dipole_e_Å": 0.58, "other_bonds_since_the_reactants": "O70–Ru103 and O84–Ru103 formed"}, {"state": "the leaving gas", "is": "a molecule of C₄H₅N", "lengths_Å": {"H102–N120": 1.0}, "bonded_neighbours_Å": {"H102": "N120 1.00", "N120": "H102 1.00, C121 1.37, C124 1.37", "C121": "H125 1.08, N120 1.37, C122 1.37", "C122": "H126 1.08, C121 1.37, C123 1.42", "C123": "H127 1.08, C124 1.37, C122 1.42", "C124": "H128 1.08, N120 1.37, C123 1.37"}, "bader_charges_e": {"H102": 0.42, "N120": -1.3, "C121": 0.39, "C122": -0.02, "C123": -0.02, "C124": 0.39}, "homo_lumo_gap_eV": {"r²SCAN+rVV10": 5.09, "HSE06-D3(BJ)": 5.26}}, {"state": "the settled product", "bonded_neighbours_Å": {"O84": "Ta83 1.90, Ta77 1.96", "O100": "H101 0.97, Ta83 2.04, Ru103 2.16", "Ru103": "O70 2.08, O100 2.16, C109 2.09, C104 2.10, C110 2.12, C108 2.12, C105 2.12"}, "bader_charges_e": {"O84": -1.22, "O100": -1.23, "Ru103": 0.83}, "gap_eV": {"r²SCAN+rVV10": 2.14, "HSE06-D3(BJ)": 3.23}, "dipole_e_Å": 0.5}], "vibrations_at_its_top": {"method": "r²SCAN+rVV10, harmonic, with imaginary wavenumbers written as negative", "moving_atoms": "C11H14NORu", "zero_point_energy_less_the_reactants_eV": 0.03, "wavenumbers_per_cm": [3264, 3253, 3240, 3227, 3226, 3210, 3201, 3187, 3125, 3096, 3030, 3023, 2982, 2971, 1534, 1500, 1494, 1489, 1474, 1464, 1417, 1413, 1405, 1391, 1386, 1377, 1330, 1295, 1279, 1255, 1215, 1192, 1140, 1091, 1090, 1085, 1064, 1049, 1034, 1029, 1022, 987, 965, 949, 915, 894, 890, 871, 863, 862, 845, 842, 830, 814, 804, 783, 684, 633, 623, 603, 589, 557, 477, 424, 418, 394, 366, 363, 320, 297, 271, 233, 209, 170, 154, 106, 86, 85, 67, 53, 38, 18, 9, -78]}, "positions_Å": {"saddle 2": "Ta77 5.97 11.57 16.04; Ta83 4.10 8.58 15.13; O84 5.28 9.75 16.19; O100 3.36 7.76 16.74; H101 3.02 6.85 16.61; H102 5.19 9.18 17.77; Ru103 2.75 7.85 19.36; C104 0.95 8.19 20.41; C105 0.68 8.52 19.04; C106 0.18 9.84 18.54; C107 0.32 10.03 17.03; C108 0.88 7.33 18.27; C109 1.28 6.28 19.13; C110 1.32 6.80 20.47; H111 0.87 8.87 21.24; H112 0.69 10.64 19.07; H113 -0.88 9.92 18.82; H114 -0.04 11.01 16.72; H115 -0.25 9.28 16.48; H116 1.36 9.93 16.72; H117 0.80 7.25 17.19; H118 1.51 5.27 18.83; H119 1.56 6.25 21.37; N120 5.04 8.76 18.71; C121 4.39 9.39 19.75; C122 4.25 8.46 20.81; C123 4.69 7.20 20.29; C124 5.14 7.43 18.98; H125 4.26 10.46 19.73; H126 3.93 8.67 21.81; H127 4.75 6.26 20.82; H128 5.52 6.75 18.24", "the surface after the step": "Ta77 5.96 11.54 16.10; Ta83 4.15 8.51 15.11; O84 5.16 9.78 16.29; O100 3.40 7.80 16.81; H101 2.81 7.03 16.80; Ru103 3.08 9.88 17.31; C104 3.10 11.63 18.51; C105 1.79 11.43 18.00; C106 1.01 12.43 17.20; C107 -0.24 11.86 16.55; C108 1.33 10.14 18.45; C109 2.38 9.56 19.26; C110 3.48 10.47 19.29; H111 3.72 12.49 18.33; H112 1.67 12.89 16.46; H113 0.73 13.25 17.88; H114 -0.72 12.60 15.91; H115 -0.96 11.55 17.31; H116 0.00 10.99 15.93; H117 0.38 9.68 18.23; H118 2.36 8.57 19.70; H119 4.43 10.31 19.76"}, "notes_on_the_results": {"doubts": ["Its rate has the by-product leave before the product takes its settled form. If the two go together, the reaction may last more readily than its rate says, by up to 1.1 decades in r²SCAN+rVV10 at 250 °C."]}}, {"sort": "a reaction in which the face's O–H bond parts", "equation": "Ru(EtCp)(NC₄H₄) → RuC₁₁H₁₃N(H)*, with what it took from the face in brackets", "reacting_bonds": {"where_the_path's_search_began": "as in a pose that reacted while it was relaxed", "bonds_to_form": ["N120–H99"], "bonds_to_break": ["O82–H99"]}, "outcome": "No barrier was found along this path. DFT followed it downhill to the reacted state. It starts 0.66 eV below the reactants apart, with the gas's nearest atom 2.4 Å from one of the surface's.", "values": [{"quantity": "reaction energy with all the products on the surface, from the reactants apart", "eV": {"r²SCAN+rVV10": -1.74, "HSE06-D3(BJ)": -1.95, "optB88-vdW": -1.94, "rev-vdW-DF2": -1.61, "ωB97M-V": -1.76}, "agreement": "The slab's 5 methods with dispersion agree on the sign, and span 0.34 eV, or 20% of r²SCAN+rVV10's value."}], "states": [{"state": "the path's end", "is": "a minimum", "energy_eV": -1.74, "lengths_Å": {"N120–H99": 1.1, "O82–H99": 1.45}, "bonded_neighbours_Å": {"O82": "Ta72 1.77", "H99": "N120 1.10", "N120": "H99 1.10, C124 1.39, C121 1.39, Ru103 2.15"}, "bader_charges_e": {"O82": -1.12, "H99": 0.59, "N120": -1.26, "sum over the atoms from the gas": 0.27}, "gap_eV": {"r²SCAN+rVV10": 3.05, "HSE06-D3(BJ)": 4.19}, "dipole_e_Å": 0.88}]}, {"sort": "exchange of its EtCp with the face's O–H", "equation": "O–H* + Ru(EtCp)(NC₄H₄) → O–Ru(NC₄H₄)* + EtCpH", "reacting_bonds": {"where_the_path's_search_began": "at an OH bonded to one Ta, with that group's own hydrogen", "bonds_to_form": ["H99–C108", "Ru103–O82"], "bonds_to_break": ["O82–H99"], "bonds_free_to_break_or_stay": ["Ru103–C104", "Ru103–C105", "Ru103–C108", "Ru103–C109", "Ru103–C110"]}, "outcome": "Two saddles were found on the path.", "values": [{"quantity": "barrier, from the bound molecule to the highest saddle", "eV": {"r²SCAN+rVV10": 2.21, "HSE06-D3(BJ)": 2.42, "optB88-vdW": 2.15, "rev-vdW-DF2": 2.15, "ωB97M-V": 2.51}, "agreement": "The slab's 5 methods with dispersion span 0.36 eV, or 16% of r²SCAN+rVV10's value."}, {"quantity": "energy of the highest saddle, from the reactants apart", "eV": {"r²SCAN+rVV10": 0.25, "HSE06-D3(BJ)": 0.25, "optB88-vdW": 0.02, "rev-vdW-DF2": 0.39, "ωB97M-V": 0.42}, "agreement": "The slab's 5 methods with dispersion agree on the sign, and span 0.40 eV, or 160% of r²SCAN+rVV10's value."}, {"quantity": "reaction energy with all the products on the surface, from the reactants apart", "eV": {"r²SCAN+rVV10": -0.45, "HSE06-D3(BJ)": -0.33, "optB88-vdW": -0.62, "rev-vdW-DF2": -0.28, "ωB97M-V": -0.16}, "agreement": "The slab's 5 methods with dispersion agree on the sign, and span 0.46 eV, or 102% of r²SCAN+rVV10's value."}, {"quantity": "reaction energy with the by-product in the gas, from the reactants apart", "eV": {"r²SCAN+rVV10": 1.14, "HSE06-D3(BJ)": 1.16, "optB88-vdW": 0.95, "rev-vdW-DF2": 1.19, "ωB97M-V": 1.25}, "agreement": "The slab's 5 methods with dispersion agree on the sign, and span 0.30 eV, or 26% of r²SCAN+rVV10's value."}, {"quantity": "desorption energy of the by-product, which includes the surface's relaxation afterwards, with no barrier searched for", "eV": {"r²SCAN+rVV10": 1.59, "HSE06-D3(BJ)": 1.49, "optB88-vdW": 1.57, "rev-vdW-DF2": 1.47, "ωB97M-V": 1.41}, "agreement": "The slab's 5 methods with dispersion agree on the sign, and span 0.18 eV, or 11% of r²SCAN+rVV10's value."}], "states": [{"state": "saddle 2", "is": "a saddle", "energy_eV": 0.25, "lengths_Å": {"H99–C108": 1.1, "Ru103–O82": 2.95, "O82–H99": 2.39, "Ru103–C104": 2.2, "Ru103–C105": 2.23, "Ru103–C108": 2.47, "Ru103–C109": 2.19, "Ru103–C110": 2.19}, "angles_deg": {"O82–H99–C108": 141, "Ru103–C108–H99": 84, "H99–O82–Ru103": 57, "C104–Ru103–O82": 134, "C105–Ru103–O82": 98, "C108–Ru103–O82": 75, "C109–Ru103–O82": 90, "C110–Ru103–O82": 127}, "imaginary_wavenumber_per_cm": 72, "bonded_neighbours_Å": {"O82": "Ta72 1.76", "H99": "C108 1.10", "Ru103": "9 C at 2.11 to 2.47, N120 2.22", "C104": "H111 1.08, C105 1.41, C110 1.43, Ru103 2.20", "C105": "C104 1.41, C106 1.49, C108 1.51, Ru103 2.23", "C108": "H99 1.10, H117 1.10, C109 1.50, C105 1.51, Ru103 2.47", "C109": "H118 1.08, C110 1.41, C108 1.50, Ru103 2.19", "C110": "H119 1.08, C109 1.41, C104 1.43, Ru103 2.19"}, "bader_charges_e": {"O82": -1.09, "H99": 0.07, "Ru103": 0.81, "C104": -0.09, "C105": -0.1, "C108": -0.03, "C109": -0.13, "C110": -0.09}, "gap_eV": {"r²SCAN+rVV10": 2.31, "HSE06-D3(BJ)": 3.51}, "dipole_e_Å": 0.74}, {"state": "the path's end", "is": "a minimum", "energy_eV": -0.45, "lengths_Å": {"H99–C108": 1.09, "Ru103–O82": 2.1, "O82–H99": 2.46, "Ru103–C104": 2.16, "Ru103–C105": 2.26, "Ru103–C108": 2.76, "Ru103–C109": 2.22, "Ru103–C110": 2.14}, "bonded_neighbours_Å": {"O82": "Ta72 1.80, Ru103 2.10", "H99": "C108 1.09", "Ru103": "O82 2.10, 8 C at 2.14 to 2.27, N120 2.23", "C104": "H111 1.08, C105 1.41, C110 1.44, Ru103 2.16", "C105": "C104 1.41, C106 1.49, C108 1.52, Ru103 2.26", "C108": "H99 1.09, H117 1.10, C109 1.51, C105 1.52", "C109": "H118 1.08, C110 1.42, C108 1.51, Ru103 2.22", "C110": "H119 1.08, C109 1.42, C104 1.44, Ru103 2.14"}, "bader_charges_e": {"O82": -1.1, "H99": 0.03, "Ru103": 0.93, "C104": -0.11, "C105": -0.08, "C108": 0.07, "C109": -0.12, "C110": -0.11}, "gap_eV": {"r²SCAN+rVV10": 2.81, "HSE06-D3(BJ)": 3.82}, "dipole_e_Å": 0.73}, {"state": "the surface after the step", "is": "a minimum", "lengths_Å": {"Ru103–O82": 2.01}, "bonded_neighbours_Å": {"O82": "Ta72 1.82, Ru103 2.01", "Ru103": "O82 2.01, O63 2.18, C121 2.06, C123 2.10, C124 2.10, C122 2.12, N120 2.15"}, "bader_charges_e": {"O82": -1.09, "Ru103": 0.93}, "gap_eV": {"r²SCAN+rVV10": 2.19, "HSE06-D3(BJ)": 3.53}, "band_edges_from_the_vacuum_eV": {"r²SCAN+rVV10": {"highest_filled": -5.25, "lowest_empty": -3.06}, "HSE06-D3(BJ)": {"highest_filled": -6.07, "lowest_empty": -2.53}}, "dipole_e_Å": 0.46, "other_bonds_since_the_reactants": "O63–Ru103 formed"}]}], "other_sorts_that_were_searched": [{"sort": "scission of its Ru–EtCp bond", "equation": "Ru(EtCp)(NC₄H₄) → Ru(NC₄H₄)* + EtCp*", "outcome": "The potential ranked it behind those above, so DFT didn't follow it."}], "rates": {"about": "Rates are by transition-state theory, from each named method's energies on r²SCAN+rVV10's structures, with a value for each temperature. The spread is the range of the methods' logarithms. rev-vdW-DF2 and optB88-vdW are close kin, so their agreement shows little. Gases are ideal, with their translation, rigid rotation, symmetry number and spin. Calculated vibrations are r²SCAN+rVV10's harmonic ones, of the whole molecule and of the surface's light atoms that it engages. A small imaginary one counts as real, and any under 50 cm⁻¹ is raised to that. Every site is taken to cover 0.2 nm², to match the calculated one, to ignore its neighbours and to trap each molecule that strikes it while it's empty. Desorption follows from that by detailed balance. “At once” marks a constant over kT/h, about 10¹³ s⁻¹, where this theory fails and no spread is given. A reaction's rate is how fast an unreacted site is converted for good, if that were its only reaction. A product can fall back until its by-product leaves, or until a further step uses it up, which is assumed to take a second. Only the time that a site spends unreacted is counted, so a rate can exceed that step's. The rate includes the wait for a molecule, so it can't exceed the collisions, and methods that all reach that limit may still differ on the barrier. Tunnelling, other conformers and a weakly bound molecule's free gliding are left out, so the spread isn't the whole error. These are single steps on an ideal face, and not rates of growth.", "celsius": [150, 250, 350, 450], "gas_pressure_Pa": 10, "log10_collisions_with_a_site_per_second": [4.2, 4.2, 4.1, 4.1], "the_whole_molecule": {"vibrations": "calculated", "entropy_of_adsorption_J_per_mol_K_at_250_C_and_1_bar": -207, "desorption": {"log10_prefactor_per_second_at_250_C": 18.7, "arrhenius_activation_energy_eV_at_250_C": {"r²SCAN+rVV10": 1.83, "rev-vdW-DF2": 1.64, "optB88-vdW": 2.01, "HSE06-D3(BJ)": 2.06, "ωB97M-V": 1.97}, "log10_rate_constant_per_second": {"r²SCAN+rVV10": [-3.1, 1.1, 3.9, 5.9], "rev-vdW-DF2": [-0.9, 2.9, 5.4, 7.2], "optB88-vdW": [-5.2, -0.6, 2.5, 4.7], "HSE06-D3(BJ)": [-5.8, -1.1, 2.1, 4.4], "ωB97M-V": [-4.7, -0.2, 2.8, 5.0], "spread": [4.9, 4.0, 3.3, 2.8]}}, "log10_share_of_sites_taken_if_it_did_not_react": {"r²SCAN+rVV10": [0.0, 0.0, -0.2, -1.8], "rev-vdW-DF2": [0.0, 0.0, -1.3, -3.1], "optB88-vdW": [0.0, 0.0, 0.0, -0.7], "HSE06-D3(BJ)": [0.0, 0.0, 0.0, -0.5], "ωB97M-V": [0.0, 0.0, 0.0, -1.0], "spread": [0.0, 0.0, 1.3, 2.6]}}, "reactions": [{"equation": "O–H* + Ru(EtCp)(NC₄H₄) → O–Ru(EtCp)* + pyrrole", "vibrations": "calculated", "over_its_transition_state_from_the_bound_molecule": {"log10_prefactor_per_second_at_250_C": 13.0, "arrhenius_activation_energy_eV_at_250_C": {"r²SCAN+rVV10": 1.23, "rev-vdW-DF2": 1.13, "optB88-vdW": 1.18, "HSE06-D3(BJ)": 1.43, "ωB97M-V": 1.45}, "log10_rate_constant_per_second": {"r²SCAN+rVV10": [-1.6, 1.2, 3.1, 4.5], "rev-vdW-DF2": [-0.4, 2.1, 3.9, 5.1], "optB88-vdW": [-1.0, 1.7, 3.5, 4.8], "HSE06-D3(BJ)": [-4.0, -0.8, 1.4, 3.0], "ωB97M-V": [-4.3, -1.0, 1.3, 2.9], "spread": [3.9, 3.1, 2.6, 2.2]}}, "log10_reverse_rate_constant_per_second": {"r²SCAN+rVV10": [8.8, 9.5, 10.1, 10.5], "rev-vdW-DF2": [9.3, 10.0, 10.4, 10.8], "optB88-vdW": [8.6, 9.4, 10.0, 10.4], "HSE06-D3(BJ)": [8.8, 9.6, 10.1, 10.5], "ωB97M-V": [9.1, 9.8, 10.3, 10.7], "spread": [0.7, 0.6, 0.4, 0.4]}, "desorption_of_its_by_product": {"log10_prefactor_per_second_at_250_C": 17.3, "arrhenius_activation_energy_eV_at_250_C": {"r²SCAN+rVV10": 0.92, "rev-vdW-DF2": 0.9, "optB88-vdW": 0.99, "HSE06-D3(BJ)": 0.91, "ωB97M-V": 0.88}, "log10_rate_constant_per_second": {"r²SCAN+rVV10": [6.3, 8.4, 9.8, 10.9], "rev-vdW-DF2": [6.6, 8.7, 10.0, 11.0], "optB88-vdW": [5.5, 7.8, 9.3, 10.4], "HSE06-D3(BJ)": [6.4, 8.5, 9.9, 10.9], "ωB97M-V": [6.8, 8.8, 10.2, 11.1], "spread": [1.3, 1.0, 0.9, 0.7]}}, "log10_chance_that_a_colliding_molecule_reacts_before_it_leaves": {"r²SCAN+rVV10": [-1.0, -1.0, -1.2, -1.6], "rev-vdW-DF2": [-2.3, -2.1, -2.1, -2.3], "optB88-vdW": [0.0, -0.1, -0.2, -0.4], "HSE06-D3(BJ)": [-0.8, -0.9, -1.1, -1.5], "ωB97M-V": [-1.9, -1.8, -1.9, -2.2], "spread": [2.3, 2.0, 1.9, 1.9]}, "log10_rate_per_site_per_second_if_it_were_the_only_reaction": {"r²SCAN+rVV10": [-4.1, 0.1, 2.5, 2.5], "rev-vdW-DF2": [-3.1, 0.8, 2.0, 1.8], "optB88-vdW": [-4.1, 0.0, 2.7, 3.6], "HSE06-D3(BJ)": [-6.5, -1.9, 1.0, 2.4], "ωB97M-V": [-6.6, -2.0, 0.9, 1.8], "spread": [3.5, 2.8, 1.8, 1.8]}}, {"equation": "Ru(EtCp)(NC₄H₄) → RuC₁₁H₁₃N(H)*, with what it took from the face in brackets", "note": "No barrier was found on the path to its product. By r²SCAN+rVV10 at 150 °C its product mostly falls back, so its rate rests on the assumed further step, and would be higher if that is quicker.", "vibrations": "calculated", "log10_rate_of_first_reaching_its_product_per_site_per_second": {"r²SCAN+rVV10": [4.2, 4.2, 4.1, 4.1], "rev-vdW-DF2": [4.2, 4.2, 4.1, 4.1], "optB88-vdW": [4.2, 4.2, 4.1, 4.1], "HSE06-D3(BJ)": [4.2, 4.2, 4.1, 4.1], "ωB97M-V": [4.2, 4.2, 4.1, 4.1], "spread": [0.0, 0.0, 0.0, 0.0]}, "log10_rate_per_site_per_second_if_it_were_the_only_reaction": {"r²SCAN+rVV10": [-3.0, -2.6, -2.5, -3.9], "rev-vdW-DF2": [-2.4, -2.1, -3.2, -4.8], "optB88-vdW": [-2.7, -2.3, -2.1, -2.6], "HSE06-D3(BJ)": [-3.2, -2.7, -2.4, -2.7], "ωB97M-V": [-4.4, -3.7, -3.2, -3.8], "spread": [2.0, 1.6, 1.1, 2.2]}}, {"equation": "O–H* + Ru(EtCp)(NC₄H₄) → O–Ru(NC₄H₄)* + EtCpH", "vibrations": "calculated", "over_its_transition_state_from_the_bound_molecule": {"log10_prefactor_per_second_at_250_C": 12.8, "log10_rate_constant_per_second": {"r²SCAN+rVV10": [-13.4, -8.4, -5.0, -2.5], "rev-vdW-DF2": [-12.7, -7.9, -4.6, -2.2], "optB88-vdW": [-12.7, -7.8, -4.5, -2.1], "HSE06-D3(BJ)": [-16.0, -10.5, -6.7, -4.0], "ωB97M-V": [-17.0, -11.3, -7.4, -4.6], "spread": [4.3, 3.5, 2.9, 2.5]}}, "log10_rate_per_site_per_second_if_it_were_the_only_reaction": {"r²SCAN+rVV10": [-17.4, -10.6, -6.3, -4.9], "rev-vdW-DF2": [-15.8, -9.4, -6.5, -5.5], "optB88-vdW": [-17.2, -10.5, -6.0, -3.6], "HSE06-D3(BJ)": [-20.3, -13.0, -8.1, -5.1], "ωB97M-V": [-20.3, -13.0, -8.2, -5.9], "spread": [4.5, 3.6, 2.2, 2.3]}}]}, "run_times": ["placing of the adsorbate's starts, by geometry alone: 4 s on 4 vCPUs (Intel Xeon).", "relaxations with a learned potential, and not DFT, 2 runs (128 atoms): 2 to 64 s each on one shared H100.", "anneals by molecular dynamics, and relaxations with a learned potential, and not DFT, 4 runs (111 to 128 atoms): 37 to 61 s each on one shared H100.", "search for poses with the learned potential PET-MAD-S 1.6.0 and D3 (128 atoms): 1,373 s on 16 vCPUs (AMD EPYC).", "r²SCAN+rVV10 relaxation, with the learned potential PET-MAD choosing the steps, 16 runs (102 to 128 atoms): 49 to 344 s each on 16 vCPUs (AMD EPYC, Intel Xeon).", "r²SCAN+rVV10 single point, with a search for lower electronic states, 24 runs (102 to 128 atoms): 94 to 695 s each on 16 vCPUs (AMD EPYC, Intel Xeon).", "r²SCAN+rVV10 relaxation of a molecule in the DFT code, with the learned potential PET-MAD choosing the steps (26 atoms): 90 s on 16 vCPUs (AMD EPYC).", "r²SCAN+rVV10 single point of a molecule in the DFT code, with a search for lower electronic states (26 atoms): 61 s on 16 vCPUs (Intel Xeon).", "search for the step's paths with the learned potential PET-MAD and D3(BJ), 3 runs (128 atoms): 3,378 to 13,392 s each on 32 vCPUs (AMD EPYC, Intel Xeon).", "first guesses at the step's saddles with the learned potential PET-MAD and D3(BJ), 3 runs (128 atoms): 309 to 384 s each on 16 vCPUs (Intel Xeon).", "searches for saddles and their ends with a learned potential, and not DFT, 9 runs (128 atoms): 26 to 487 s each on one shared H100.", "turning groups about their bonds, with no energies, 3 runs: 2 s each on 4 vCPUs (AMD EPYC).", "checks of the proposed structures with the learned potential PET-MAD and D3(BJ), 3 runs (128 atoms): 412 to 504 s each on 8 vCPUs (AMD EPYC, Intel Xeon).", "r²SCAN+rVV10 search for saddles and their ends in the DFT code, with the learned potential PET-MAD choosing the steps, 3 runs (128 atoms): 288 to 4,213 s each on 32 vCPUs (AMD EPYC, Intel Xeon).", "r²SCAN+rVV10 relaxation of a molecule in the DFT code, with the learned potential PET-MAD choosing the steps, 2 runs (10 to 17 atoms): 45 to 65 s each on 8 vCPUs (Intel Xeon).", "r²SCAN+rVV10 single point of a molecule in the DFT code, with a search for lower electronic states, 2 runs (10 to 17 atoms): 32 to 96 s each on 8 vCPUs (AMD EPYC, Intel Xeon).", "rev-vdW-DF2 single point, with a search for lower electronic states, 4 runs (102 to 128 atoms): 52 to 167 s each on 16 vCPUs (AMD EPYC, Intel Xeon).", "optB88-vdW single point, with a search for lower electronic states, 4 runs (102 to 128 atoms): 70 to 326 s each on 16 vCPUs (AMD EPYC, Intel Xeon).", "HSE06-D3(BJ) single point, with a search for lower electronic states, 3 runs (118 to 128 atoms): 621 to 1,206 s each on 16 vCPUs (AMD EPYC, Intel Xeon).", "a run of the DFT code that needed more memory, 3 runs (111 to 128 atoms): 874 to 8,747 s each on 16 vCPUs (AMD EPYC, Intel Xeon).", "ωB97M-V single point, with a search for lower electronic states (118 atoms): 1,963 s on 32 vCPUs (Intel Xeon).", "rev-vdW-DF2 single point of a molecule in the DFT code, with a search for lower electronic states (26 atoms): 41 s on 16 vCPUs (Intel Xeon).", "optB88-vdW single point of a molecule in the DFT code, with a search for lower electronic states (26 atoms): 53 s on 16 vCPUs (Intel Xeon).", "HSE06-D3(BJ) single point of a molecule in the DFT code, with a search for lower electronic states (26 atoms): 43 s on 16 vCPUs (AMD EPYC).", "ωB97M-V single point of a molecule in the DFT code, with a search for lower electronic states (26 atoms): 152 s on 16 vCPUs (AMD EPYC).", "rev-vdW-DF2 single point of a molecule in the DFT code, with a search for lower electronic states, 2 runs (10 to 17 atoms): 23 to 54 s each on 8 vCPUs (AMD EPYC, Intel Xeon).", "optB88-vdW single point of a molecule in the DFT code, with a search for lower electronic states, 2 runs (10 to 17 atoms): 22 to 54 s each on 8 vCPUs (AMD EPYC, Intel Xeon).", "HSE06-D3(BJ) single point of a molecule in the DFT code, with a search for lower electronic states, 2 runs (10 to 17 atoms): 26 to 83 s each on 8 vCPUs (AMD EPYC, Intel Xeon).", "ωB97M-V single point of a molecule in the DFT code, with a search for lower electronic states, 2 runs (10 to 17 atoms): 80 to 86 s each on 8 vCPUs (AMD EPYC).", "HSE06-D3(BJ) single point, with a search for lower electronic states (102 atoms): 20 s on one H200.", "ωB97M-V single point, with a search for lower electronic states (102 atoms): 54 s on one H200.", "rev-vdW-DF2 single points on 6 structures in the DFT code, with a search for lower electronic states (128 atoms): 1,098 s on 16 vCPUs (Intel Xeon).", "optB88-vdW single points on 6 structures in the DFT code, with a search for lower electronic states (128 atoms): 576 s on 16 vCPUs (Intel Xeon).", "HSE06-D3(BJ) single points on 6 structures in the DFT code, with a search for lower electronic states (128 atoms): 2,968 s on 16 vCPUs (AMD EPYC).", "ωB97M-V single points on 6 structures in the DFT code, with a search for lower electronic states (128 atoms): 18,957 s on 32 vCPUs (Intel Xeon).", "rev-vdW-DF2 single points on 5 structures in the DFT code, with a search for lower electronic states (128 atoms): 584 s on 16 vCPUs (Intel Xeon).", "optB88-vdW single points on 5 structures in the DFT code, with a search for lower electronic states (128 atoms): 438 s on 16 vCPUs (AMD EPYC).", "HSE06-D3(BJ) single points on 5 structures in the DFT code, with a search for lower electronic states (128 atoms): 2,354 s on 16 vCPUs (AMD EPYC).", "ωB97M-V single points on 5 structures in the DFT code, with a search for lower electronic states (128 atoms): 9,943 s on 32 vCPUs (Intel Xeon).", "ωB97M-V single point, with a search for lower electronic states, 2 runs (128 atoms): 2,651 to 6,283 s each on 16 vCPUs (Intel Xeon).", "r²SCAN+rVV10 force constants by finite differences in the DFT code, 37 runs (26 to 128 atoms): 172 to 2,815 s each on 16 vCPUs (AMD EPYC, Intel Xeon).", "r²SCAN+rVV10 force constants by finite differences in the DFT code, 2 runs (10 to 17 atoms): 998 to 1,293 s each on 8 vCPUs (Intel Xeon)."]}